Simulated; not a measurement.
{"formula": "RuO(SO4)", "space_group": "C2/c", "property": "effective masses", "method": {"name": "r²SCAN without spin–orbit coupling or phonons, as the bare bands' conductivity masses, averaged over each edge's carriers at 300 K", "program": "The DFT code and BoltzTraP2 26.3.1", "known_error": "We have no test on magnets, whose masses depend strongly on the functional."}, "notes": ["A carrier's mass is the harmonic mean over directions.", "The distance to the next band is the least at one k-point, among the states within 0.1 eV of the edge.", "The moments are held in their order, which a real crystal may have lost at 300 K. Another order, even of nearly the same energy, can halve or double a heavy mass.", "The remaining notes are on the crystal's structure and ground state.", "r²SCAN can choose the wrong magnetic order, or give one to a crystal that really has none."], "caution": "Some of these results are doubtful; see the notes after them.", "structure": {"cell": {"a": 7.299, "b": 7.083, "c": 7.156, "beta": 119.5}, "sites": [["Ru", "4a", 0, 0, 0], ["S", "4e", 0, 0.3949, 0.25], ["O", "4e", 0, 0.9433, 0.25], ["O", "8f", 0.0139, 0.2803, 0.4292], ["O", "8f", 0.1807, 0.4734, 0.8326]], "relaxed_in": "r²SCAN", "starting_structure": "a calculated one from the Alexandria database"}, "values": {"electron_mass_mₑ": 0.8, "electron_masses_by_direction_mₑ": {"along c": 0.28, "normal to the bc plane": 12, "along b": 19}, "electron_density_of_states_mass_mₑ": 5.4, "effective_density_of_conduction_states_at_300_K_per_cm3": 3.1e+20, "distance_to_the_next_conduction_band_of_its_spin_eV": 0.0, "hole_mass_mₑ": 0.64, "hole_masses_by_direction_mₑ": {"at 2° from c": 0.22, "at 2° from the normal to the bc plane": 12, "along b": 16}, "hole_density_of_states_mass_mₑ": 5.4, "effective_density_of_valence_states_at_300_K_per_cm3": 3.2e+20, "distance_to_the_next_valence_band_of_its_spin_eV": 0.0}, "ground_state": {"method": "r²SCAN", "program": "dft", "energy_above_hull_meV_per_atom": 9, "magnetic_order": "antiferromagnetic"}, "notes_on_the_results": {"notes": ["The gap of these bands, 0.85 eV, is well under HSE06's, 2.16, so a light band's mass is probably too light.", "The magnetic cell is twice as large as the crystal's primitive cell. That folds the bands, so the next band can be the same one, brought from another wavevector.", "The remaining notes are on the crystal's structure and ground state.", "The crystal lies 9 meV per atom above another structure of this formula, one from our own calculations in space group C2/c too but with its atoms arranged differently.", "Without a U, the gap in r²SCAN of a compound with moments on an open d shell can be several times too narrow.", "The ground state leaves out spin–orbit coupling, which is strong on Ru, and can change or remove the moments, and with them the order and any gap."]}, "run_times": {"this_property": ["r²SCAN single point with band energies, 7 runs (28 atoms, 120 k-points, spin-polarised): from 13 s (bands at 1 k-point) to 68 s (bands at 280 k-points) on 16 vCPUs (AMD EPYC), summing to 5.7 min.", "BoltzTraP2, band interpolation and Boltzmann transport (28 atoms, 20 bands, 698 irreducible k-points): 61 s on 4 vCPUs (AMD EPYC).", "Together these used 95 vCPU-minutes."]}}